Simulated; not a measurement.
{"material": "amorphous ScSmO₃ on GaN", "family": "amorphous insulators on GaN and silicon carbide", "design": {"channel": "GaN", "host": "Sc", "guest": "Sm", "share": 0.5, "nitrogen": 0}, "what": "one cell of amorphous ScSmO₃", "formula": "Sc20Sm20O60", "method": "Quenched from the melt with the learned potential PET-MAD, which also gave the vibrations, and relaxed with its cell in r²SCAN (our DFT code). The gap with vibrations is from one snapshot, so its difference from the gap at rest is noisy. A gap is at Γ. It passes over one filled level for every 20 anions, and up to as many empty ones that are spread over fewer than ten atoms. The optical permittivity is from r²SCAN in VASP.", "check_against_measurements": {"summary": "Barriers for holes were compared with 18 photoemission values from three groups, mostly of simple oxides on GaN. A change of insulator within one group's values was 0.63 eV off, against 1.03 eV for predicting no change, but among the metal oxides alone it was hardly better than predicting no change. Barriers for electrons failed the same check (1.6 eV off, no better than no change), and oxynitrides, the interface's own dipole and the other properties are unchecked.", "properties": {"barrier for holes": {"bar": "missed, with an error in a change of 0.63 eV, where 0.5 was allowed and predicting no change gives 1.03", "least_change_taken_as_resolved": "0.65 eV"}}, "failed": {"barrier for electrons": "an error in a change of 1.63 eV, against a bar of 0.50 and 1.60 for predicting no change"}}, "known_limit": "Against 12 measured cases on GaN and SiC, ten of this method's conduction edges were within about 0.8 eV, as often high as low. MgO's was about 3 eV too low, and that of an oxide of Al and Ti 1.5 eV too high. So a change in the barrier for electrons between insulators was no better than predicting none. Where our DFT code holds a lanthanide's 4f shell in the core, it uses pslibrary's PAW files with an added f projector. That projector was set by agreement with VASP, so a repeat in VASP isn't wholly independent.", "caveats": ["The learned potential treated Sm as Y. DFT has Sm with its 4f shell in the core, so the edges leave out any 4f levels.", "By our own rule, a cell is partly crystallised if its cations' strongest Bragg peak is over half a perfect crystal's. Glassy ones have 0.15 to 0.4 of it, and some lie between.", "The hybrid's gaps of these glasses can miss those of real films by about 2 eV either way. Silica's is 9.9 eV against a measured 8.9 (Afanas'ev and Stesmans, 2000), and MgO's barriers on GaN are 2.3 eV for holes and 0.1 for electrons, against a measured 1.2 and 2.8 (Supardan and colleagues, 2019)."], "quench_ps": 14.4, "partly_crystallised": false, "density_g_cm3": 5.584, "optical_permittivity_zz": 4.121, "gap_ev": {"r2scan": 3.852, "hse06": 4.886, "dielectric_dependent_pbe0": 5.566, "dielectric_dependent_pbe0_with_vibrations": 5.376}, "cations": {"Sc": {"anions_around": 5.65, "median_bond_angstrom": 2.1}, "Sm": {"anions_around": 6.45, "median_bond_angstrom": 2.363}}, "largest_force_left_ev_angstrom": 0.037, "structure_from_learned_potential": {"lattice_angstrom": [[11.142, 0.0, 0.0], [0.0, 11.142, 0.0], [0.0, 0.0, 11.142]], "sites_fractional": [["Sm", 0.158, 0.5961, 0.3816], ["Sm", 0.0009, 0.6161, 0.0958], ["O", 0.4859, 0.3669, 0.3229], ["Sc", 0.7879, 0.354, 0.0054], ["Sc", 0.8148, 0.4466, 0.2773], ["O", 0.684, 0.5246, 0.3762], ["Sm", 0.7055, 0.5664, 0.579], ["Sc", 0.7994, 0.8245, 0.0698], ["O", 0.3018, 0.137, 0.3284], ["O", 0.6969, 0.6793, 0.7408], ["Sm", 0.2113, 0.819, 0.1627], ["O", 0.6762, 0.4145, 0.1535], ["Sm", 0.9811, 0.3594, 0.5797], ["Sc", 0.3171, 0.3201, 0.3998], ["O", 0.837, 0.7074, 0.4802], ["O", 0.9196, 0.0598, 0.2757], ["O", 0.895, 0.9584, 0.9793], ["Sm", 0.9552, 0.8551, 0.3902], ["O", 0.91, 0.171, 0.5863], ["O", 0.4895, 0.8247, 0.8125], ["Sc", 0.8626, 0.1659, 0.4179], ["Sc", 0.554, 0.6655, 0.8551], ["Sm", 0.3328, 0.4885, 0.1227], ["O", 0.045, 0.6445, 0.7832], ["O", 0.2257, 0.4039, 0.2729], ["O", 0.0959, 0.7497, 0.5023], ["O", 0.9942, 0.5033, 0.27], ["O", 0.6781, 0.1848, 0.3045], ["Sc", 0.7123, 0.0026, 0.2853], ["O", 0.9289, 0.4662, 0.9578], ["Sm", 0.9635, 0.1098, 0.092], ["O", 0.5589, 0.4363, 0.5654], ["Sc", 0.6167, 0.3149, 0.4483], ["O", 0.0375, 0.2512, 0.3803], ["Sc", 0.4744, 0.7827, 0.6254], ["Sc", 0.9397, 0.1231, 0.7508], ["Sm", 0.022, 0.8386, 0.8545], ["Sm", 0.0893, 0.3629, 0.9194], ["O", 0.6462, 0.7515, 0.0065], ["Sc", 0.8404, 0.5859, 0.841], ["O", 0.2253, 0.8169, 0.784], ["O", 0.8679, 0.5049, 0.6742], ["Sm", 0.5229, 0.8488, 0.1308], ["Sm", 0.7132, 0.0683, 0.9286], ["Sc", 0.9831, 0.6576, 0.6108], ["Sm", 0.4359, 0.0097, 0.4458], ["O", 0.2555, 0.29, 0.5619], ["O", 0.324, 0.5068, 0.4717], ["O", 0.8886, 0.3057, 0.1598], ["O", 0.3575, 0.936, 0.0702], ["O", 0.1415, 0.7501, 0.0038], ["O", 0.7496, 0.0478, 0.7363], ["O", 0.1172, 0.2404, 0.0835], ["O", 0.4555, 0.5886, 0.003], ["O", 0.6963, 0.5081, 0.926], ["O", 0.5257, 0.0715, 0.8656], ["O", 0.5648, 0.6822, 0.2297], ["Sm", 0.236, 0.1908, 0.7253], ["Sc", 0.4652, 0.2352, 0.9152], ["O", 0.3111, 0.6525, 0.2449], ["O", 0.1347, 0.01, 0.1736], ["Sm", 0.1824, 0.8952, 0.6072], ["O", 0.4468, 0.2667, 0.745], ["O", 0.5288, 0.174, 0.5159], ["O", 0.8939, 0.7175, 0.9606], ["O", 0.6357, 0.2371, 0.0031], ["Sm", 0.4777, 0.5761, 0.3793], ["Sm", 0.3779, 0.4376, 0.655], ["O", 0.5748, 0.7004, 0.4957], ["O", 0.7991, 0.8411, 0.2539], ["O", 0.0879, 0.9887, 0.4637], ["O", 0.2993, 0.1459, 0.9159], ["O", 0.0565, 0.7445, 0.2519], ["O", 0.5715, 0.9377, 0.5953], ["O", 0.5435, 0.942, 0.3026], ["O", 0.411, 0.2892, 0.0912], ["O", 0.0477, 0.2734, 0.7493], ["O", 0.801, 0.6174, 0.1775], ["Sc", 0.535, 0.0988, 0.6822], ["Sc", 0.7177, 0.7002, 0.3354], ["O", 0.0659, 0.5187, 0.5299], ["O", 0.094, 0.0287, 0.7616], ["O", 0.3492, 0.8435, 0.5121], ["O", 0.8736, 0.2009, 0.9251], ["Sc", 0.1194, 0.0948, 0.3391], ["O", 0.4162, 0.6179, 0.7313], ["Sc", 0.5756, 0.2739, 0.179], ["Sc", 0.7603, 0.9089, 0.6204], ["Sm", 0.3541, 0.9491, 0.8619], ["Sc", 0.0607, 0.3469, 0.2291], ["O", 0.3504, 0.0355, 0.6692], ["O", 0.6778, 0.9748, 0.1004], ["O", 0.1662, 0.5097, 0.0338], ["O", 0.808, 0.3416, 0.4445], ["Sc", 0.6385, 0.5823, 0.087], ["O", 0.2436, 0.4258, 0.8094], ["O", 0.7917, 0.9837, 0.4583], ["Sm", 0.2337, 0.6264, 0.8538], ["Sm", 0.2836, 0.1296, 0.1114], ["O", 0.9255, 0.8442, 0.6766]]}, "structure_after_r2scan": {"lattice_angstrom": [[11.162, 0.346, -0.211], [0.346, 11.399, 0.135], [-0.211, 0.135, 11.389]], "sites_fractional": [["Sm", 0.1468, 0.5813, 0.3793], ["Sm", 0.9967, 0.6126, 0.0938], ["O", 0.4826, 0.3721, 0.3107], ["Sc", 0.7827, 0.3629, 0.0046], ["Sc", 0.8099, 0.4456, 0.2718], ["O", 0.6792, 0.5197, 0.3673], ["Sm", 0.7195, 0.5495, 0.5702], ["Sc", 0.7917, 0.8254, 0.0684], ["O", 0.2963, 0.1401, 0.3341], ["O", 0.6719, 0.6644, 0.7287], ["Sm", 0.2087, 0.8111, 0.1656], ["O", 0.6706, 0.4197, 0.1475], ["Sm", 0.0015, 0.3468, 0.5561], ["Sc", 0.3231, 0.3148, 0.4055], ["O", 0.8595, 0.6802, 0.4658], ["O", 0.9287, 0.0556, 0.2787], ["O", 0.8878, 0.956, 0.9861], ["Sm", 0.9574, 0.8496, 0.3959], ["O", 0.9031, 0.1369, 0.5816], ["O", 0.4897, 0.8167, 0.7955], ["Sc", 0.8593, 0.1652, 0.4072], ["Sc", 0.5419, 0.6525, 0.8536], ["Sm", 0.3404, 0.4784, 0.1383], ["O", 0.0447, 0.6514, 0.785], ["O", 0.2201, 0.3925, 0.278], ["O", 0.1041, 0.7346, 0.5099], ["O", 0.9889, 0.4906, 0.275], ["O", 0.6831, 0.1904, 0.3027], ["Sc", 0.707, 0.0068, 0.2773], ["O", 0.9214, 0.4692, 0.9593], ["Sm", 0.9675, 0.1042, 0.0937], ["O", 0.5566, 0.4405, 0.5558], ["Sc", 0.6113, 0.3211, 0.4409], ["O", 0.0306, 0.2399, 0.3774], ["Sc", 0.5489, 0.7966, 0.6281], ["Sc", 0.9341, 0.1465, 0.7598], ["Sm", 0.0152, 0.8455, 0.8483], ["Sm", 0.0871, 0.3572, 0.9203], ["O", 0.6388, 0.7552, 0.0089], ["Sc", 0.8308, 0.5907, 0.8411], ["O", 0.2198, 0.8185, 0.7947], ["O", 0.8804, 0.5117, 0.6861], ["Sm", 0.5221, 0.8573, 0.1352], ["Sm", 0.7145, 0.0809, 0.9307], ["Sc", 0.9881, 0.6462, 0.615], ["Sm", 0.4368, 0.0176, 0.4527], ["O", 0.2299, 0.2898, 0.553], ["O", 0.3239, 0.4934, 0.4662], ["O", 0.8849, 0.3069, 0.1596], ["O", 0.3465, 0.9306, 0.0628], ["O", 0.1316, 0.7436, 0.0096], ["O", 0.7326, 0.0993, 0.7357], ["O", 0.117, 0.2361, 0.0899], ["O", 0.4471, 0.5924, 0.0096], ["O", 0.6886, 0.5207, 0.9278], ["O", 0.5222, 0.0736, 0.8657], ["O", 0.56, 0.6867, 0.2315], ["Sm", 0.2304, 0.1883, 0.7227], ["Sc", 0.4544, 0.2349, 0.9157], ["O", 0.306, 0.6431, 0.2554], ["O", 0.1419, 0.0074, 0.183], ["Sm", 0.2226, 0.8562, 0.5995], ["O", 0.4435, 0.2636, 0.7437], ["O", 0.5109, 0.1938, 0.5118], ["O", 0.8808, 0.72, 0.9546], ["O", 0.632, 0.2488, 0.0004], ["Sm", 0.4737, 0.5943, 0.3904], ["Sm", 0.3703, 0.4378, 0.6555], ["O", 0.6096, 0.7083, 0.4839], ["O", 0.7872, 0.8384, 0.2531], ["O", 0.1201, 0.9669, 0.4602], ["O", 0.2978, 0.1522, 0.9174], ["O", 0.0502, 0.74, 0.2521], ["O", 0.5991, 0.96, 0.5983], ["O", 0.5365, 0.9691, 0.2951], ["O", 0.4133, 0.2821, 0.0909], ["O", 0.0381, 0.2782, 0.7396], ["O", 0.7957, 0.6127, 0.1779], ["Sc", 0.5381, 0.1136, 0.6868], ["Sc", 0.7245, 0.6943, 0.3357], ["O", 0.0781, 0.512, 0.5458], ["O", 0.0772, 0.0421, 0.7956], ["O", 0.3966, 0.8274, 0.5171], ["O", 0.8745, 0.2137, 0.9264], ["Sc", 0.1219, 0.0842, 0.3432], ["O", 0.4035, 0.5995, 0.7526], ["Sc", 0.5796, 0.2806, 0.1737], ["Sc", 0.7889, 0.9834, 0.6101], ["Sm", 0.3549, 0.9464, 0.8585], ["Sc", 0.0586, 0.3368, 0.2304], ["O", 0.3549, 0.0346, 0.6635], ["O", 0.6738, 0.9801, 0.0984], ["O", 0.1661, 0.4992, 0.0382], ["O", 0.8068, 0.3392, 0.448], ["Sc", 0.6298, 0.5915, 0.0906], ["O", 0.2413, 0.4125, 0.8133], ["O", 0.791, 0.993, 0.438], ["Sm", 0.2346, 0.6185, 0.8679], ["Sm", 0.2907, 0.1237, 0.1192], ["O", 0.9088, 0.8572, 0.6645]]}, "run_times": ["r²SCAN and HSE06 on the channel's crystal in our DFT code (4 atoms): 11 s on 16 vCPUs (Intel Xeon).", "melt, quench and vibrations of the glass with PET-MAD, 6 runs (100 atoms): 1,790 to 2,285 s each on 4 vCPUs (AMD EPYC).", "r²SCAN relaxation of the glass in our DFT code, 6 runs (100 atoms): 127 to 867 s each on 16 vCPUs (AMD EPYC, Intel Xeon).", "levels of the glass in our DFT code, once with HSE06 and twice with dielectric-dependent PBE0, 6 runs (100 atoms): 235 to 692 s each on 16 vCPUs (AMD EPYC, Intel Xeon).", "melt and quench of the insulator on the channel with PET-MAD, 10 runs (282 atoms): 685 to 1,820 s each on 16 vCPUs (AMD EPYC, Intel Xeon).", "r²SCAN relaxation of the stack in our DFT code, 10 runs (372 atoms): 380 to 919 s each on 16 vCPUs (AMD EPYC, Intel Xeon)."]}